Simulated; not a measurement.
{"formula": "MnPt2", "space_group": "Cmcm", "property": "relaxed structure and formation energy", "method": {"name": "r²SCAN", "program": "our DFT code", "known_error": "On magnetic metals in our tests, it missed measured formation enthalpies by 0.08 eV per atom and volumes by 2% on average. Its competing phases and elements may have used any of our builds. Put on one zero, their energies agreed within 0.13 meV per atom in nine of ten, but about one magnetic run in fifty ended in another state."}, "notes": ["A learned potential took the relaxation's first steps, and DFT finished it. No distortion of lower symmetry was looked for, except any that an order of spins or orbitals brings, so the crystal may be unstable against one.", "The values with spin–orbit coupling rest on a further run, with no atom moved and the spins started along c. All the others leave it out. In our tests on six compounds, our DFT code and VASP differed by 0.01 eV per atom on average in the coupling's effect on the formation energy.", "The hull is built from a list of measured and predicted phases of these elements, in the same method. Most of those were relaxed by a learned potential and then loosely by DFT, which in a few left the potential's cell as it was.", "In our tests the cohesive energies of 22 transition metals missed by 0.4 eV per atom on average, and a compound carries its elements' errors in proportion.", "The states at the Fermi level are averaged over about 0.1 eV.", "A label such as Pt1 counts that element's sites, in the structure's order.", "The formation energy is relative to antiferromagnetic δ-Mn (lower in r²SCAN than its usual form) and fcc Pt.", "r²SCAN can give a metal moments that are too large, or that the real one lacks, and can choose the wrong order.", "r²SCAN's large moments on Mn made several metals' volumes over 5% too large in our tests."], "values": {"formation_energy_eV_per_atom": -0.565, "energy_above_hull_meV_per_atom": 34, "cohesive_energy_eV_per_atom": 5.43, "band_gap_eV": 0.0, "states_at_fermi_level_per_eV_per_atom": 0.62, "unenhanced_sommerfeld_coefficient_mJ_per_K2_per_mol_of_atoms": 1.46, "density_g_per_cm3": 16.46, "volume_Å3_per_atom": 14.97, "magnetic_order": "antiferromagnetic", "kind_of_order_is_decided_in_this_method": true, "net_moment_μB_per_formula_unit": 0.0, "formation_energy_with_spin_orbit_eV_per_atom": -0.542, "band_gap_with_spin_orbit_eV": 0.0, "states_at_fermi_level_with_spin_orbit_per_eV_per_atom": 0.61, "dimensions_of_bonding": 3, "is_polar": false, "nearest_neighbours_Å": {"Mn–Pt": 2.67, "Pt–Pt": 2.73}, "neighbours": {"Mn": "10 Pt at 2.67 to 2.81 Å and 2 Mn at 2.85 Å [cuboctahedron]", "Pt1": "6 Pt (2 at 2.73, 2 at 2.78 and 2 at 2.83 Å) and 6 Mn (2 at 2.74 and 4 at 2.76 Å) [cuboctahedron]", "Pt2": "4 Mn (2 at 2.67 and 2 at 2.81 Å) and 8 Pt (4 at 2.76, 2 at 2.78 and 2 at 2.83 Å) [cuboctahedron]"}, "lowest_mixture_of_other_formulas": [{"formula": "Mn3Pt5", "space_group": "Cmmm", "share_of_atoms": 0.667, "formation_energy_eV_per_atom": -0.642, "structure_is_by_analogy": true}, {"formula": "MnPt3", "space_group": "Pm-3m", "share_of_atoms": 0.333, "formation_energy_eV_per_atom": -0.515, "structure_is_from": "the Materials Project"}], "energy_above_that_mixture_meV_per_atom": 34}, "structure": {"cell": {"a": 3.832, "b": 11.813, "c": 3.968}, "sites": [["Mn", "4c", 0, 0.0866, 0.25], ["Pt", "4c", 0, 0.4206, 0.25], ["Pt", "4c", 0, 0.7446, 0.25]], "relaxed_in": "r²SCAN", "before_relaxation": {"source": "a calculated one from the Alexandria database", "space_group": "Cmcm", "cell": {"a": 3.833, "b": 11.929, "c": 3.989}, "sites": [["Mn", "4c", 0, 0.089, 0.25], ["Pt", "4c", 0, 0.4206, 0.25], ["Pt", "4c", 0, 0.7451, 0.25]]}}, "notes_on_the_results": {"notes": ["Another structure of this formula, one built by analogy with a form of MnPd₂, in space group Pnma, lies 21 meV per atom below the crystal. That structure has a formation energy of −0.586 eV per atom and 15.0 Å³ per atom, and is listed with 12 atoms in its primitive cell. On its own mesh of k-points, that structure's gap is zero in r²SCAN."]}, "run_times": {"relaxation_and_ground_state": ["The learned potential PET-OMat, first guess at the structure, which DFT may not use (6 atoms): 9 s on 4 vCPUs (AMD EPYC).", "Our DFT code, r²SCAN single point, 8 runs (6 atoms, spin-polarised): from 8 s (120 k-points) to 41 s (972 k-points) on 4 vCPUs (AMD EPYC), summing to 2.5 min.", "Our DFT code, r²SCAN single point, 7 runs (12 atoms, spin-polarised, light settings): from 9 s (240 k-points) to 24 s (270 k-points) on 16 vCPUs (AMD EPYC), summing to 99 s.", "Our DFT code, r²SCAN relaxation, 4 runs (spin-polarised): from 8 s (6 atoms, 400 k-points, 6 steps) to 18 s (6 atoms, 972 k-points, 4 steps) on 16 vCPUs (AMD EPYC), summing to 55 s.", "Our DFT code, r²SCAN single point with band energies (6 atoms, 972 k-points, bands at 375 k-points, spin-polarised): 25 s on 16 vCPUs (AMD EPYC).", "Our DFT code, r²SCAN single point with density of states (6 atoms, 288 k-points, 2,304-point k-mesh for the density of states, spin-polarised): 18 s on 16 vCPUs (AMD EPYC).", "Our DFT code, r²SCAN+SOC single point with density of states (6 atoms, 288 k-points, 2,304-point k-mesh for the density of states): 52 s on 16 vCPUs (AMD EPYC).", "Together these used 77 vCPU-minutes."]}}